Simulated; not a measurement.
{"material": "amorphous Ti₄₂Al₂₉Hf₂₉ oxide", "family": "amorphous high-κ oxides", "design": {"base": "Ti", "second": "Al", "second_percent": 29, "third": "Hf", "third_percent": 29, "fourth": null, "fourth_percent": 0, "nitrogen": 0}, "nominal_atomic_percent": {"Al": 10.16, "Hf": 10.16, "O": 64.97, "Ti": 14.71}, "method": "One cell of this glass, which learned potentials quenched from the melt and DFT then relaxed. One cell's values scatter about the glass's. Springs kept the hot anions from pairing. So fast a quench leaves more disorder than a real glass has, and the composition may really crystallise or unmix. VASP then calculated the cells in r²SCAN+rVV10 at one k-point, without spin. A cell counts as relaxed if no force is over 0.15 eV/Å. A learned potential proposes how the ions follow a strain or a field, and directions in which it slides are pinned. That can leave one cell's modulus a fifth too high. The moduli are Voigt's averages, an upper bound. Neighbours are counted within 1.32 times the cation's usual distance to its three nearest anions, and their means are over the cations. The mean bond length averages each kind of bond's median. The formation energy is from the elements' crystals and molecules, whose runs had their own cutoff and k-meshes, with no correction. The electrons' responses are plain r²SCAN's. The spectrum is of independent electrons on a finer mesh, with the empty bands raised by HSE06's shift. Tauc's line is fitted where α is 30,000 to 200,000 per cm, and no gap is given where it ends well below the cells' lowest transitions. The index is at 633 nm, from ε∞ in a finite field, with that spectrum's dispersion.", "check_against_measurements": {"summary": "Against measurements on dense films and bulk glasses of oxides and oxynitrides, this method's mean error, and its root-mean-square error in a change, were: density 1% low and 5% (45 cases); Young's modulus 18% low and 21% (29 cases); index 1% high and 3% (34 cases); dielectric constant κ 3% low and 37% (76 cases); Tauc gap 13% low and 23% (31 cases, and 1 with no value). Over amorphous materials of all sorts, they were 1% high and 2% for 50 bond lengths, and 1% high and 13% for 53 coordination numbers. No formation energy or thermal conductivity was compared.", "properties": {"density": {"bar": "met", "least_change_taken_as_resolved": "12%"}, "Young's modulus": {"bar": "missed, with an error in a change of 21% (23% among films), against a bar of 11% and 64% for predicting no change", "least_change_taken_as_resolved": "26%"}, "refractive index": {"bar": "missed, with an error in a change of 4.1% among films, against a bar of 3.5% and 19% for predicting no change", "least_change_taken_as_resolved": "7%"}, "dielectric constant κ": {"bar": "missed, with an error in a change of 37% (45% among films), against a bar of 15% and 90% for predicting no change", "least_change_taken_as_resolved": "57%"}, "Tauc gap": {"bar": "missed, with an error in a change of 23%, against a bar of 9% and 39% for predicting no change", "least_change_taken_as_resolved": "26%"}, "mean bond length": {"bar": "missed, with an error in a change of 2.7% among films, against a bar of 2% and 22% for predicting no change", "least_change_taken_as_resolved": "4%"}, "mean coordination number": {"bar": "missed, with an error in a change of 13% (15% among films), against a bar of 10% and 69% for predicting no change", "least_change_taken_as_resolved": "17%"}}}, "atoms_in_the_cell": {"Al": 10, "Hf": 10, "O": 65, "Ti": 15}, "density_g_per_cm3": 5.532, "youngs_modulus_gpa": 142.976, "mean_coordination": 5.657, "mean_bond_length_angstrom": 1.97, "formation_energy_ev_per_atom": -3.411, "bulk_modulus_gpa": 120.095, "shear_modulus_gpa": 54.924, "failures": [], "structure_from_the_learned_potential": {"cubic_cell_side_angstrom": 10.457, "positions_angstrom": {"Al": [[3.464, 6.923, 6.56], [5.428, 5.914, 9.275], [8.33, 2.215, 7.38], [2.29, 9.757, 1.189], [10.242, 5.831, 3.563], [9.08, 0.111, 0.791], [2.993, 1.038, 9.533], [5.031, 4.514, 6.63], [1.27, 5.21, 0.801], [4.115, 8.509, 9.203]], "Hf": [[0.994, 7.218, 8.551], [10.43, 0.377, 3.985], [5.875, 6.505, 4.458], [1.956, 9.797, 6.548], [2.761, 2.667, 1.748], [8.16, 3.748, 4.859], [7.49, 4.723, 1.529], [5.436, 1.483, 6.831], [2.784, 2.259, 4.914], [4.275, 9.874, 4.215]], "O": [[5.894, 4.646, 0.042], [0.629, 3.189, 8.739], [0.457, 6.304, 1.917], [5.739, 8.47, 3.523], [5.917, 10.079, 5.857], [6.941, 6.174, 2.727], [5.665, 9.031, 8.502], [4.378, 5.724, 7.832], [5.617, 3.428, 8.078], [1.265, 2.553, 3.271], [5.888, 0.495, 3.304], [4.766, 2.569, 1.549], [4.38, 2.984, 5.989], [7.689, 0.596, 1.784], [10.119, 0.964, 2.004], [1.681, 5.986, 9.812], [3.256, 0.958, 3.385], [3.041, 8.589, 5.297], [9.18, 4.51, 2.966], [0.603, 3.547, 0.899], [1.15, 8.578, 0.444], [6.879, 3.334, 3.106], [5.174, 7.554, 6.212], [8.727, 5.525, 0.196], [2.974, 8.174, 7.908], [3.673, 0.59, 5.912], [2.04, 0.981, 8.004], [1.187, 1.039, 5.514], [8.4, 3.202, 8.85], [8.95, 8.955, 1.639], [0.278, 9.24, 5.465], [8.439, 8.981, 7.064], [7.445, 7.558, 5.349], [4.365, 6.45, 2.903], [9.459, 5.451, 5.209], [2.682, 4.77, 1.729], [2.135, 1.009, 0.74], [1.685, 6.384, 6.755], [8.57, 2.93, 1.082], [9.88, 0.936, 9.879], [9.66, 0.981, 7.328], [6.926, 6.522, 8.547], [8.576, 9.841, 4.136], [10.03, 5.755, 7.849], [9.56, 3.354, 6.48], [9.274, 2.137, 4.079], [4.002, 5.631, 5.291], [9.765, 7.518, 3.7], [8.083, 9.83, 9.833], [6.343, 1.605, 0.083], [6.226, 8.968, 1.113], [1.354, 5.392, 4.303], [7.144, 0.884, 8.014], [7.185, 2.35, 6.017], [3.342, 2.822, 9.983], [0.644, 9.256, 8.054], [1.098, 9.512, 2.785], [3.605, 9.008, 2.211], [4.603, 7.181, 10.315], [9.543, 7.797, 9.261], [4.687, 1.098, 8.71], [3.445, 9.794, 10.13], [6.512, 4.893, 5.563], [3.614, 3.577, 3.623], [1.651, 3.506, 6.23]], "Ti": [[9.708, 2.773, 9.966], [8.64, 6.26, 9.022], [0.123, 8.181, 1.902], [0.74, 2.203, 7.303], [6.439, 0.085, 9.47], [4.88, 7.841, 1.725], [0.418, 4.983, 6.291], [10.012, 2.789, 2.432], [6.499, 8.636, 6.769], [6.309, 1.866, 2.164], [3.047, 5.256, 3.555], [7.184, 9.522, 2.623], [9.085, 8.418, 5.147], [9.391, 9.853, 8.379], [5.158, 2.924, 9.815]]}}, "structure_relaxed_by_dft": {"cubic_cell_side_angstrom": 10.46, "positions_angstrom": {"Al": [[3.472, 6.931, 6.56], [5.428, 5.914, 9.28], [8.33, 2.206, 7.368], [2.287, 9.752, 1.184], [10.239, 5.838, 3.568], [9.075, 0.113, 0.792], [2.986, 1.045, 9.539], [5.041, 4.518, 6.633], [1.282, 5.197, 0.808], [4.12, 8.522, 9.202]], "Hf": [[0.995, 7.223, 8.574], [10.452, 0.389, 3.975], [5.877, 6.512, 4.465], [1.956, 9.795, 6.546], [2.773, 2.651, 1.769], [8.174, 3.752, 4.872], [7.49, 4.729, 1.528], [5.436, 1.485, 6.833], [2.784, 2.26, 4.932], [4.277, 9.873, 4.216]], "O": [[5.894, 4.65, 0.047], [0.617, 3.193, 8.749], [0.464, 6.294, 1.921], [5.743, 8.469, 3.524], [5.925, 10.086, 5.854], [6.951, 6.177, 2.731], [5.66, 9.05, 8.494], [4.385, 5.73, 7.832], [5.619, 3.434, 8.085], [1.258, 2.513, 3.283], [5.885, 0.479, 3.299], [4.773, 2.56, 1.545], [4.382, 2.989, 5.995], [7.686, 0.593, 1.786], [10.107, 0.968, 2.003], [1.682, 5.97, 9.817], [3.266, 0.964, 3.39], [3.037, 8.584, 5.296], [9.177, 4.514, 2.973], [0.599, 3.546, 0.915], [1.157, 8.562, 0.419], [6.887, 3.328, 3.1], [5.179, 7.564, 6.206], [8.744, 5.497, 0.181], [2.971, 8.177, 7.914], [3.676, 0.585, 5.915], [2.031, 0.98, 8.01], [1.19, 1.041, 5.525], [8.396, 3.185, 8.847], [8.958, 8.959, 1.626], [0.279, 9.253, 5.452], [8.446, 8.986, 7.06], [7.447, 7.579, 5.341], [4.37, 6.456, 2.904], [9.463, 5.463, 5.216], [2.693, 4.757, 1.736], [2.13, 1.006, 0.748], [1.693, 6.391, 6.762], [8.567, 2.929, 1.087], [9.874, 0.94, 9.884], [9.659, 0.972, 7.331], [6.927, 6.535, 8.56], [8.586, 9.851, 4.123], [10.042, 5.762, 7.851], [9.555, 3.342, 6.478], [9.278, 2.14, 4.084], [4.01, 5.633, 5.295], [9.761, 7.528, 3.683], [8.075, 9.832, 9.833], [6.36, 1.622, 0.069], [6.229, 8.973, 1.119], [1.347, 5.389, 4.306], [7.142, 0.889, 8.016], [7.177, 2.351, 6.014], [3.334, 2.822, 9.995], [0.639, 9.25, 8.046], [1.098, 9.508, 2.758], [3.607, 9.016, 2.211], [4.613, 7.194, 10.312], [9.542, 7.795, 9.281], [4.683, 1.106, 8.719], [3.444, 9.802, 10.13], [6.523, 4.9, 5.567], [3.597, 3.58, 3.633], [1.646, 3.508, 6.242]], "Ti": [[9.698, 2.784, 9.972], [8.642, 6.262, 9.022], [0.123, 8.169, 1.882], [0.731, 2.205, 7.312], [6.437, 0.093, 9.478], [4.874, 7.841, 1.722], [0.438, 5.002, 6.297], [10.006, 2.789, 2.439], [6.51, 8.648, 6.765], [6.32, 1.859, 2.167], [3.042, 5.263, 3.558], [7.178, 9.516, 2.629], [9.093, 8.429, 5.137], [9.394, 9.857, 8.383], [5.152, 2.925, 9.819]]}}, "run_times": ["melt and quench on the learned potential PET-MAD-S 1.6 (with VASP's single points, to correct its pressure), 6 runs (97 to 100 atoms): 5,491 to 8,032 s each on 4 vCPUs (AMD EPYC, Intel Xeon).", "r²SCAN+rVV10 relaxation in VASP, 6 runs (97 to 100 atoms): 359 to 1,849 s each on 16 vCPUs (AMD EPYC, Intel Xeon).", "r²SCAN response to a field in VASP, 4 runs (97 to 100 atoms): 943 to 2,011 s each on 16 vCPUs (AMD EPYC, Intel Xeon).", "r²SCAN+rVV10 force constants in VASP, 4 runs (97 to 100 atoms): 540 to 2,968 s each on 16 vCPUs (AMD EPYC, Intel Xeon).", "r²SCAN+rVV10 elastic constants in VASP, 5 runs (97 to 100 atoms): 1,255 to 1,951 s each on 16 vCPUs (AMD EPYC, Intel Xeon).", "HSE06 levels in VASP, 4 runs (97 to 100 atoms): 185 to 279 s each on 16 vCPUs (AMD EPYC, Intel Xeon).", "r²SCAN optical spectrum in VASP, 4 runs (97 to 100 atoms): 516 to 1,035 s each on 16 vCPUs (AMD EPYC, Intel Xeon).", "r²SCAN+rVV10 elastic constants in VASP, with no result: 1,637 s on 16 vCPUs (AMD EPYC)."]}